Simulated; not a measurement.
{"formula": "Cs2NbO4H", "space_group": "Cmc2_1", "property": "band gap", "method": {"name": "HSE06, without phonons or spin–orbit coupling, but for the values that name the coupling", "program": "dft"}, "notes": ["HSE06's band edges were sought on its k-mesh, at points where the ground state's bands lie at or near their edges, and where its own levels pointed to a narrower gap. So a place that symmetry doesn't fix is usually taken from those bands, and is only rough.", "Coordinates of k are in the reciprocal axes of the conventional cell."], "caution": "The crystal's structure or ground state is in some doubt; see the notes after the results.", "structure": {"cell": {"a": 5.464, "b": 12.41, "c": 11.427}, "sites": [["Cs", "4a", 0, -0.0315, 0], ["Cs", "4a", 0, 0.3491, 0.279], ["Nb", "4a", 0, 0.3572, 0.6716], ["O", "4a", 0, 0.2107, 0.669], ["O", "4a", 0, 0.4111, 0.5237], ["O", "8b", 0.2188, 0.0916, 0.2492], ["H", "4a", 0, 0.0915, 0.2463]], "relaxed_in": "r²SCAN", "starting_structure": "a calculated one from the Open Quantum Materials Database"}, "values": {"band_gap_eV": 5.36, "gap_type": "indirect", "valence_top_at": "near k = (0.33, 0, 0)", "conduction_bottom_at": "Γ", "least_direct_gap_eV": 5.45, "least_direct_gap_at": "Γ", "band_gap_with_spin_orbit_eV": 5.35}, "ground_state": {"method": "r²SCAN", "program": "dft", "energy_above_hull_meV_per_atom": 50, "band_gap_eV": 4.46, "magnetic_order": "none"}, "notes_on_the_results": {"notes": ["The gap with spin–orbit coupling is HSE06's, less the 0.01 eV that the coupling takes from the gap in r²SCAN on this structure.", "The remaining notes are on the crystal's structure and ground state.", "The crystal's relaxation moved far from the starting structure."], "on_the_method": {"known_error": "In our tests on 35 oxides of early transition metals to which it gave over 4 eV, HSE06's gap was always wider than the measured one, mostly an edge of absorption, by 1.0 eV on average."}}, "run_times": {"this_property": ["HSE06 single point with band energies (16 atoms, 24 k-points, bands at 3 k-points): 20 s on 16 vCPUs (Intel Xeon).", "r²SCAN+SOC single point with band energies (16 atoms, 24 k-points, with a search for the band edges over many further k-points): 49 s on 16 vCPUs (Intel Xeon).", "Together these used 18 vCPU-minutes.", "Of these, the runs added for a study of the band edges with spin–orbit coupling (methods run: r²SCAN+SOC) used 13 vCPU-minutes.", "A calculation may also rest on runs that weren't added for it."]}}